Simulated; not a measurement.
{"formula": "TaNb2Ir", "space_group": "Ama2", "property": "electric field gradients and quadrupole couplings", "method": {"name": "r²SCAN", "program": "dft", "known_error": "These runs use's own PAW data, which differ from the ground state's."}, "notes": ["The gradients are for atoms at rest. Vzz is the tensor's principal value of largest size. A coupling is the size of eQVzz/h, for the isotope's tabulated quadrupole moment Q (Stone, IAEA, INDC(NDS)-0833, 2021). A site's number counts its element's sites in the structure's order.", "Spin–orbit coupling is left out, which can move the gradients at and beside Ta and Ir. In our tests it moved some heavy elements' by next to nothing, and Bi's in Bi₂Se₃ by over half."], "caution": "Some of these results are doubtful; see the notes after them.", "structure": {"cell": {"a": 5.129, "b": 7.292, "c": 7.291}, "sites": [["Ta", "4b", 0.25, 0.1246, 0], ["Nb", "4a", 0, 0, 0.3747], ["Nb", "4b", 0.25, 0.375, 0.2503], ["Ir", "4b", 0.25, 0.252, 0.625]], "relaxed_in": "r²SCAN", "starting_structure": "a calculated one from the Open Quantum Materials Database"}, "values": {"sites": {"Ta": {"Vzz_1e21_V_per_m2": 15.7, "asymmetry": 0.19, "isotope": "181Ta", "quadrupole_coupling_size_MHz": 1206, "highest_NQR_line_MHz": 257}, "Nb1": {"Vzz_1e21_V_per_m2": 9.07, "asymmetry": 0.0, "isotope": "93Nb", "quadrupole_coupling_size_MHz": 70.2, "highest_NQR_line_MHz": 11.7}, "Nb2": {"Vzz_1e21_V_per_m2": 7.39, "asymmetry": 0.17, "isotope": "93Nb", "quadrupole_coupling_size_MHz": 57.2, "highest_NQR_line_MHz": 9.51}, "Ir": {"Vzz_1e21_V_per_m2": 2.07, "asymmetry": 0.61, "Vzz_axis": "at 27° to its shortest bond (to Nb)", "isotope": "191Ir", "quadrupole_coupling_size_MHz": 40.9, "highest_NQR_line_MHz": 21.7}}}, "ground_state": {"method": "r²SCAN", "program": "dft", "energy_above_hull_meV_per_atom": 0, "magnetic_order": "none"}, "notes_on_the_results": {"notes": ["By Löwdin's projections in the DFT code, Ir's d orbitals hold 7.79 electrons, and dxy + dx²−y² − (dxz + dyz)/2 − dz² is 0.00, with z along the axis of Vzz. These counts move charge from anions to cations, so they compare only between sites with like neighbours, and to about 0.03 electron. A positive imbalance makes Vzz more positive, but uneven p orbitals, which aren't counted, often outweigh it.", "The gradient at Ir is less sure than the known error says.", "At Ta, Nb1 and Nb2, a coarser mesh of k-points may change the gradient by up to a quarter, or by 0.04 × 10²¹ V/m² where it is small."]}, "run_times": {"this_property": ["r²SCAN single point with electric field gradients (8 atoms, 2,816 k-points): 7.1 min on 4 vCPUs (Intel Xeon).", "r²SCAN single point with electric field gradients on a coarser k-mesh as a check (8 atoms, 1,372 k-points): 2.0 min on 4 vCPUs (Intel Xeon).", "r²SCAN single point (8 atoms, 640 k-points): 75 s on 4 vCPUs (Intel Xeon).", "Together these used 42 vCPU-minutes."]}}